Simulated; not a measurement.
{"formula": "ScRhTe", "space_group": "F-43m", "property": "relaxed structure and formation energy", "method": {"name": "r²SCAN", "program": "our DFT code", "known_error": "On compounds other than oxides and halides in our tests, it missed measured formation enthalpies by 0.06 eV per atom and volumes by 1.6% on average. Its competing phases and elements may have used one too. Put on one zero, their energies agreed within 0.13 meV per atom in nine of ten, but about one magnetic run in fifty ended in another state."}, "notes": ["A learned potential took the relaxation's first steps, and DFT finished it. No distortion of lower symmetry was looked for, except any that an order of spins or orbitals brings, so the crystal may be unstable against one.", "The values with spin–orbit coupling rest on a further run, with no atom moved. All the others leave it out. In our tests on six compounds, our DFT code and VASP differed by 0.01 eV per atom on average in the coupling's effect on the formation energy.", "The hull is built from a list of measured and predicted phases of these elements, in the same method. Most of those were relaxed by a learned potential and then loosely by DFT, which in a few left the potential's cell as it was.", "In our tests the cohesive energies of 22 transition metals missed by 0.4 eV per atom on average, and a compound carries its elements' errors in proportion.", "The formation energy is relative to hcp Sc (ferromagnetic in r²SCAN, unlike the real metal; the moments lower that metal by about 40 meV per Sc atom), fcc Rh and trigonal Te.", "Our list of phases has no other structure of this formula, so none was compared.", "The relaxed crystal is itself among the listed phases, one from the Materials Project."], "caution": "Some of these results are doubtful; see the notes after them.", "values": {"formation_energy_eV_per_atom": -1.199, "energy_above_hull_meV_per_atom": 0, "cohesive_energy_eV_per_atom": 5.11, "band_gap_eV": 0.84, "gap_is_direct": true, "least_direct_gap_eV": 0.84, "density_g_per_cm3": 7.4, "volume_Å3_per_atom": 20.6, "magnetic_order": "none", "formation_energy_with_spin_orbit_eV_per_atom": -1.188, "band_gap_with_spin_orbit_eV": 0.77, "least_direct_gap_with_spin_orbit_eV": 0.77, "dimensions_of_bonding": 3, "is_polar": false, "nearest_neighbours_Å": {"Rh–Te": 2.72, "Sc–Rh": 2.72}, "neighbours": {"Sc": "4 Rh at 2.72 Å and 6 Te at 3.14 Å", "Rh": "4 Sc at 2.72 Å and 4 Te at 2.72 Å [RhTe₄ tetrahedron]", "Te": "4 Rh at 2.72 Å and 6 Sc at 3.14 Å"}, "lowest_mixture_of_other_formulas": [{"formula": "Sc2Rh5Te", "space_group": "Pbam", "share_of_atoms": 0.485, "formation_energy_eV_per_atom": -0.816, "structure_is_by_analogy": true}, {"formula": "Sc2Te3", "space_group": "Fddd", "share_of_atoms": 0.455, "formation_energy_eV_per_atom": -1.443, "structure_is_from": "the Materials Project"}, {"formula": "ScRh", "space_group": "Pm-3m", "share_of_atoms": 0.061, "formation_energy_eV_per_atom": -1.075, "structure_is_from": "the Materials Project"}], "energy_above_that_mixture_meV_per_atom": -83}, "structure": {"cell": {"a": 6.276}, "sites": [["Sc", "4a", 0, 0, 0], ["Rh", "4c", 0.25, 0.25, 0.25], ["Te", "4b", 0.5, 0.5, 0.5]], "relaxed_in": "r²SCAN", "before_relaxation": {"source": "a calculated one from the Materials Project", "space_group": "F-43m", "cell": {"a": 6.284}, "sites": [["Sc", "4a", 0, 0, 0], ["Rh", "4c", 0.25, 0.25, 0.25], ["Te", "4b", 0.5, 0.5, 0.5]]}}, "notes_on_the_results": {"notes": ["Through its 6 Te, Sc shares faces with 4 Rh, edges with 12 Sc, and corners with 6 Sc (Sc–Te–Sc 180°) and 12 Rh. Through its 4 Te, Rh shares faces with 4 Sc, and corners with 12 Sc and 12 Rh (Rh–Te–Rh 109°).", "No moments survive from a start with parallel spins.", "The band gap is direct, at Γ.", "Without spin–orbit coupling, a narrow gap in r²SCAN of a compound of Sb, Te, Hg or Tl can be too wide as well as too narrow."]}, "run_times": {"relaxation_and_ground_state": ["The learned potential PET-MAD, first guess at the structure, which DFT may not use (3 atoms): 11 s on 4 vCPUs (AMD EPYC).", "Our DFT code, r²SCAN single point, 4 runs (3 atoms): from 5 s (6×6×6 k-mesh) to 8 s (9×9×9 k-mesh) on 4 vCPUs, summing to 26 s.", "Our DFT code, r²SCAN relaxation (3 atoms, 7×7×7 k-mesh, 4 steps): 7 s on 4 vCPUs (AMD EPYC).", "Our DFT code, r²SCAN single point with band energies, 2 runs (3 atoms, 7×7×7 k-mesh): 4 s (bands at 2 k-points) and 8 s (bands at 72 k-points) on 4 vCPUs (AMD EPYC).", "Our DFT code, r²SCAN+SOC single point with band energies (3 atoms, 6×6×6 k-mesh, bands at 8 k-points): 8 s on 4 vCPUs (AMD EPYC).", "Together these used 4.3 vCPU-minutes."]}}